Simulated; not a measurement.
{"formula": "Rb2GeF6", "space_group": "P-3m1", "property": "lattice thermal conductivity", "of": {"temperature_K": 300}, "method": {"name": "the phonons' Boltzmann equation with three-phonon, four-phonon and isotope scattering, and wave-like tunnelling between branches, on forces from r²SCAN", "program": "The DFT code, phono3py 4.13 and FourPhonon 1.3, with our own scripts for the force constants", "known_error": "In our test of r²SCAN near 300 K on 7 crystals with such strongly damped phonons, it was typically a factor of 1.4 from the measured value, and mostly too low."}, "notes": ["The conductivity is a mean over directions, for the perfect lattice as it is at 0 K, whether or not that survives to this temperature.", "The force constants were fitted to the forces in 100 randomly displaced supercells, with Born charges found by perturbation theory with r²SCAN.", "The strongest bonds set the cubic forces' share, which says little of a loosely held atom.", "The carriers' medians are weighted by the heat that each mode carries, and that of the free path needn't be the product of the other two. These medians follow whichever modes still carry the heat, so more scattering can raise them.", "Branches are counted from the lowest at each wavevector.", "The phonons' mesh has 1,053 wavevectors, and a listed mode's share of the heat is that of all its equivalent wavevectors together. The modes nearest Γ also stand for the longer waves that the mesh misses, so their shares, and those of the lowest frequencies, depend on the mesh. The four-phonon rates are sampled at random, so the lifetime and share of a mode that is scattered mostly that way can be far off.", "Tunnelling between branches is in the conductivity, and is left out of the shares of the heat and of the medians.", "Wavevectors q are in the reciprocal axes of the conventional cell.", "The remaining notes are on the crystal's structure and ground state.", "The gap of a halide in r²SCAN is typically 25 to 35% too narrow, by our tests."], "caution": "Some of these results are doubtful; see the notes after them.", "values": {"conductivity_W_per_m_K": 1.2, "conductivity_by_axis_W_per_m_K": {"a": 1.2, "b": 1.2, "c": 1.0}, "isotopically_pure_conductivity_W_per_m_K": 1.2, "conductivity_in_100_nm_grains_W_per_m_K": 1.1, "conductivity_by_axis_within_one_100_nm_grain_W_per_m_K": {"a": 1.2, "b": 1.2, "c": 0.97}, "frequency_below_which_heat_is_carried_in_100_nm_grains_cm-1": {"50%": 55, "90%": 346}, "percent_of_heat_by_the_lowest_three_branches_in_100_nm_grains": 62, "lattice_thermal_diffusivity_mm2_per_s": 0.52, "isochoric_heat_capacity_MJ_per_m3_K": 2.25, "heat_carriers": {"median_free_path_nm": 4.9, "median_speed_km_per_s": 1.7, "median_lifetime_ps": 3.1, "percent_of_heat_capacity_that_carries_half_the_heat": 2.9}, "frequency_below_which_heat_is_carried_cm-1": {"50%": 54, "90%": 339}, "percent_of_heat_by_frequency_cm-1": {"0 to 50": 44, "50 to 100": 35, "100 to 150": 4, "150 to 200": 0, "200 to 250": 1, "250 to 300": 0, "300 to 350": 7, "350 to 400": 4, "over 400": 4}, "percent_of_heat_by_branch": {"1": 18, "2": 23, "3": 23, "4": 4, "5": 4, "6": 4, "7 to 27": 23}, "modes_that_carry_the_most_heat": [{"branch": 3, "at": "q = (1/9, 0, 0)", "equivalent_wavevectors": 6, "frequency_cm-1": 28, "speed_km_per_s": 3.7, "lifetime_ps": 9.8, "percent_of_heat": 4.5}, {"branch": 2, "at": "q = (1/9, 0, 0)", "equivalent_wavevectors": 6, "frequency_cm-1": 15, "speed_km_per_s": 2.1, "lifetime_ps": 15, "percent_of_heat": 2.2}, {"branch": 3, "at": "q = (1/9, 1/9, 1/13)", "equivalent_wavevectors": 12, "frequency_cm-1": 48, "speed_km_per_s": 3.2, "lifetime_ps": 3.9, "percent_of_heat": 1.8}, {"branch": 3, "at": "q = (0, 1/9, 1/13)", "equivalent_wavevectors": 6, "frequency_cm-1": 33, "speed_km_per_s": 3.6, "lifetime_ps": 5.2, "percent_of_heat": 1.8}, {"branch": 3, "at": "q = (1/9, 0, 1/13)", "equivalent_wavevectors": 6, "frequency_cm-1": 29, "speed_km_per_s": 3.2, "lifetime_ps": 6.2, "percent_of_heat": 1.7}, {"branch": 3, "at": "q = (1/9, 1/9, 0)", "equivalent_wavevectors": 6, "frequency_cm-1": 46, "speed_km_per_s": 3.4, "lifetime_ps": 5.8, "percent_of_heat": 1.5}, {"branch": 3, "at": "q = (0, 0, 1/13)", "equivalent_wavevectors": 2, "frequency_cm-1": 17, "speed_km_per_s": 3.2, "lifetime_ps": 17, "percent_of_heat": 1.4}, {"branch": 2, "at": "q = (1/9, 1/9, 1/13)", "equivalent_wavevectors": 12, "frequency_cm-1": 30, "speed_km_per_s": 2.3, "lifetime_ps": 5.5, "percent_of_heat": 1.2}], "heat_capacity_weighted_anharmonic_linewidth_percent_of_frequency": 4.4, "that_linewidth_without_four_phonon_scattering_percent": 1.8, "cubic_forces_at_classical_thermal_displacements_percent_of_harmonic": 18, "four_phonon_percent_of_heat_carrying_phonons_scattering": 32, "tunnelling_percent_of_conductivity": 16}, "structure": {"cell": {"a": 5.828, "c": 4.771}, "sites": [["Rb", "2d", "1/3", "2/3", 0.3018], ["Ge", "1a", 0, 0, 0], ["F", "6i", 0.1481, 0.8519, 0.7868]], "relaxed_in": "r²SCAN", "starting_structure": "a measured one from the Crystallography Open Database"}, "ground_state": {"method": "r²SCAN", "program": "dft", "energy_above_hull_meV_per_atom": 0, "magnetic_order": "none"}, "notes_on_the_results": {"notes": ["The conductivity would be 73% higher without four-phonon scattering, and unchanged in the relaxation-time approximation. The rise without four-phonon scattering is more than those collisions' share suggests, partly since it rests on modes with little other scattering, which are sampled coarsely.", "Our own correction for the longest sound waves, which phono3py's mesh samples poorly, gives 7% of the conductivity.", "The grains' walls are taken to scatter every phonon. The conductivity in grains includes 0.19 W/(m K) of tunnelling, which was calculated again with the walls' scattering added to the modes' widths. The values by axis within one grain include tunnelling.", "Tunnelling isn't calculated again for the mean values without four-phonon scattering and with one isotope of each element, but is held at 0.19 W/(m K).", "By the fitted force constants, the lowest optical mode at Γ is 72 cm⁻¹, moving the atoms mostly along c, with 100% of its kinetic energy on Rb; and the lowest mode of the waves that double the cell, at M, is 47 cm⁻¹, moving the atoms mostly along c, with 50% of its kinetic energy on F, 32% on Ge and 18% on Rb. A mode can be low because its atoms are heavy, so these shares needn't show which atom is held most loosely.", "At 300 K its phonons are strongly damped. Heat then also shifts their frequencies, which is left out, and can change the value by a third or more.", "A separate calculation of its harmonic spectrum, by frozen waves, found no imaginary mode at its own wavevectors."]}, "run_times": {"this_property": ["Drawing of randomly displaced supercells: 1 s on 4 vCPUs (AMD EPYC).", "r²SCAN single point, 70 runs: from 8 s (36 atoms, 3 k-points) to 22 s (45 atoms, 2×2×2 k-mesh) on 4 vCPUs (AMD EPYC), summing to 16 min.", "r²SCAN single point, 34 runs (45 atoms): from 7 s (9 k-points) to 13 s (12 k-points) on 16 vCPUs (AMD EPYC), summing to 5.2 min.", "r²SCAN DFPT permittivity and Born charges with their ground state (9 atoms, 80 k-points, further k-points of its own for the field's response): 12 s on 4 vCPUs (AMD EPYC).", "phono3py and FourPhonon, phonon Boltzmann transport with three-phonon scattering and randomly sampled four-phonon processes, after a fit of force constants to given forces (9 atoms, 1,053 three-phonon q-points): 3.2 min on 16 vCPUs (Intel Xeon).", "Together these used 3.3 vCPU-hours."]}}